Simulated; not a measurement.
{"formula": "Ba2CuZnFe2F14", "space_group": "C2/c", "property": "relaxed structure and formation energy", "method": {"name": "r²SCAN+U (U = 3 eV on Cu and 2.5 eV on Fe)", "program": "dft", "known_error": "On oxides, oxysalts and halides of mono- and divalent Cu in our tests, each left out of the fit of its elements' energies, it missed measured formation enthalpies by 0.02 eV per atom on average. Its competing phases and elements may have used any of our builds. Put on one zero, their energies agreed within 0.13 meV per atom in nine of ten, but about one magnetic run in fifty ended in another state."}, "notes": ["The hull is built from a list of measured and predicted phases of these elements, in the same method. Most of those were relaxed by a learned potential and then loosely by DFT, which in a few left the potential's cell as it was.", "The energies of the metals with a U, and of O₂, F₂ and Cl₂, each have a shift that is fitted to measured formation enthalpies.", "In our tests on fluorides of Cr and Co, the method favoured the metal's higher valence by about 0.2 eV per metal atom, which bears on the energy above the hull.", "A label such as F1 counts that element's sites, in the structure's order.", "In our tests on five chlorides and bromides, the gap in r²SCAN with a U was up to 1.5 eV too narrow. We have tested no fluoride, whose gap may be several eV too narrow.", "r²SCAN+U can choose the wrong magnetic order, or give one to a crystal that really has none.", "Where Cu is beyond divalent, the gap and the moments can be false: r²SCAN with a U gave both to LaCuO₃, whose films are paramagnetic metals (Wang et al., arXiv:2504.07369, 2025)."], "caution": "Some of these results are doubtful; see the notes after them.", "values": {"formation_energy_eV_per_atom": -3.008, "energy_above_hull_meV_per_atom": 18, "band_gap_eV": 3.2, "gap_is_direct": true, "least_direct_gap_eV": 3.2, "density_g_per_cm3": 4.94, "volume_Å3_per_atom": 13.13, "magnetic_order": "ferrimagnetic", "kind_of_order_is_decided_in_this_method": false, "net_moment_μB_per_formula_unit": 9.0, "dimensions_of_bonding": 3, "is_polar": false, "nearest_neighbours_Å": {"Cu–F": 1.91, "Fe–F": 1.92, "Zn–F": 2.08, "Ba–F": 2.64}, "neighbours": {"Ba": "10 F at 2.64 to 2.98 Å [1 more F at 3.25 Å]", "Cu": "6 F (2 at 1.91, 2 at 1.95 and 2 at 2.29 Å) [CuF₆ octahedron, uneven bonds, angles 84 to 96°]", "Zn": "6 F (2 at 2.08, 2 at 2.10 and 2 at 2.12 Å)", "Fe": "6 F at 1.92 to 1.97 Å [FeF₆ octahedron, angles 84 to 98°]", "F1 and F4": "1 Fe at 1.92 to 1.94 Å, 1 Zn at 2.08 to 2.12 Å (Fe–F–Zn 114 to 133°) and 1 Ba at 2.79 to 2.98 Å", "F2": "1 Cu at 1.91 Å, 1 Zn at 2.10 Å (Cu–F–Zn 130°) and 1 Ba at 2.69 Å", "F3": "1 Cu at 1.95 Å, 1 Fe at 1.96 Å (Cu–F–Fe 130°) and 1 Ba at 2.80 Å", "F5": "1 Fe at 1.97 Å, 1 Cu at 2.29 Å (Fe–F–Cu 118°) and 2 Ba at 2.76 and 2.82 Å", "F6 and F7": "1 Fe at 1.92 to 1.94 Å and 2 Ba at 2.64 to 2.91 Å"}, "shortest_distances_of_other_pairs_Å": {"Zn–Fe": 3.38, "Cu–Fe": 3.54, "Ba–Fe": 3.58, "Cu–Zn": 3.63, "Ba–Cu": 3.84}, "lowest_mixture_of_other_formulas": [{"formula": "BaZnFeF7", "space_group": "P2_1/c", "share_of_atoms": 0.5, "formation_energy_eV_per_atom": -3.137, "structure_is_from": "the Materials Project"}, {"formula": "BaFeF5", "space_group": "P2_1/c", "share_of_atoms": 0.35, "formation_energy_eV_per_atom": -3.359, "structure_is_from": "the Materials Project"}, {"formula": "CuF2", "space_group": "P2_1/c", "share_of_atoms": 0.15, "formation_energy_eV_per_atom": -1.878, "structure_is_from": "the Materials Project"}], "energy_above_that_mixture_meV_per_atom": 18}, "structure": {"cell": {"a": 13.966, "b": 5.196, "c": 14.472, "beta": 91.09}, "sites": [["Ba", "8f", 0.1873, 0.4325, 0.1196], ["Cu", "4a", 0, 0, 0], ["Zn", "4e", 0, 0.9464, 0.25], ["Fe", "8f", 0.1172, 0.4858, 0.3728], ["F", "8f", 0.0061, 0.3838, 0.6637], ["F", "8f", 0.0494, 0.0709, 0.1215], ["F", "8f", 0.0763, 0.3116, 0.4854], ["F", "8f", 0.1108, 0.192, 0.2899], ["F", "8f", 0.1343, 0.2105, 0.953], ["F", "8f", 0.1714, 0.3069, 0.7752], ["F", "8f", 0.2536, 0.0918, 0.589]], "relaxed_in": "r²SCAN+U (U = 3 eV on Cu and 2.5 eV on Fe)", "before_relaxation": {"source": "a calculated one from the Materials Project", "space_group": "C2/c", "cell": {"a": 14.028, "b": 5.294, "c": 14.704, "beta": 91.59}, "sites": [["Ba", "8f", 0.1872, 0.4237, 0.1242], ["Cu", "4a", 0, 0, 0], ["Zn", "4e", 0, 0.9287, 0.25], ["Fe", "8f", 0.118, 0.4755, 0.3735], ["F", "8f", 0.0081, 0.3985, 0.6609], ["F", "8f", 0.0466, 0.0634, 0.1225], ["F", "8f", 0.0811, 0.299, 0.4852], ["F", "8f", 0.1129, 0.1897, 0.2883], ["F", "8f", 0.1384, 0.2289, 0.9564], ["F", "8f", 0.163, 0.3011, 0.7762], ["F", "8f", 0.2481, 0.1001, 0.598]]}}, "notes_on_the_results": {"notes": ["DFT reaches this structure both by itself and after a learned potential has taken the relaxation's first steps. No distortion of lower symmetry was looked for, except any that an order of spins or orbitals brings, so the crystal may be unstable against one.", "Through its 10 F, Ba shares a face with 1 Fe, edges with 1 Ba, 1 Cu, 1 Zn and 2 Fe, and corners with 4 Ba, 2 Cu, 1 Zn and 2 Fe. Through its 6 F, Cu shares edges with 2 Ba, and corners with 4 Ba, 2 Zn and 4 Fe. Through its 6 F, Zn shares edges with 2 Ba, and corners with 2 Ba, 2 Cu and 4 Fe. Through its 6 F, Fe shares a face with 1 Ba, edges with 2 Ba, and corners with 2 Ba, 2 Cu and 2 Zn.", "The formation energy is relative to bcc Ba, Cu's fitted energy, hcp Zn, Fe's fitted energy and F₂'s fitted energy.", "No other structure of this formula was found to lie lower.", "The magnetic order is undecided, since the lowest states are too close to rank with confidence.", "Occupations of the d shells' natural orbitals, out of 1 for each spin, with U = 3 eV on Cu and 2.5 eV on Fe: Cu, majority 1.00 × 2, 0.99 × 3 and minority 1.00 × 2, 0.99 × 2, 0.20; Fe, majority 1.00, 0.99 × 4 and minority 0.21, 0.20, 0.08 × 2, 0.07.", "The electrons with a U may settle in several states, and this is the lowest that a search found in this cell.", "The band gap is direct, at the zone-boundary point k = (1, 0, 0). Both edges of the gap belong to the majority spin. The valence bands are as high at Γ, to within 0.01 eV. Here k is in the reciprocal axes of the conventional cell."]}, "run_times": {"relaxation_and_ground_state": ["The learned potential PET-OMat, first guess at the structure, which DFT may not use (40 atoms): 14 s on 4 vCPUs (AMD EPYC).", "r²SCAN+U single point, 30 runs (spin-polarised): from 10 s (40 atoms, 12 k-points, light settings) to 91 s (80 atoms, 40 k-points) on 16 vCPUs (AMD EPYC), summing to 14 min.", "r²SCAN+U single point (40 atoms, 12 k-points, light settings): 22 s on 4 vCPUs (AMD EPYC).", "r²SCAN+U search for the lowest filling of the orbitals, 3 runs (40 atoms, spin-polarised, light settings): from 60 s (9 k-points) to 81 s (5 k-points) on 4 vCPUs (AMD EPYC), summing to 3.6 min.", "r²SCAN+U relaxation, 2 runs (40 atoms, spin-polarised): 30 s (12 k-points, 5 steps) and 57 s (24 k-points, 7 steps) on 16 vCPUs (AMD EPYC).", "r²SCAN+U single point with band energies, 2 runs (40 atoms, 80 k-points, spin-polarised): 78 s (bands at 36 k-points) and 1.7 min (bands at 53 k-points) on 16 vCPUs (AMD EPYC).", "Together these used 5.3 vCPU-hours."]}}